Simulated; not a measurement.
{"formula": "Sr3Pd3In8", "space_group": "Immm", "property": "relaxed structure and formation energy", "method": {"name": "r²SCAN", "program": "dft", "known_error": "On alloys and other crystals with few anions or none in our tests, it missed measured formation enthalpies by 0.05 eV per atom and volumes by 1.5% on average. Its competing phases and elements may have used any of our builds. Put on one zero, their energies agreed within 0.13 meV per atom in nine of ten, but about one magnetic run in fifty ended in another state."}, "notes": ["A learned potential took the relaxation's first steps, and DFT finished it. No distortion of lower symmetry was looked for, except any that an order of spins or orbitals brings, so the crystal may be unstable against one.", "The hull is built from a list of measured and predicted phases of these elements, in the same method. Most of those were relaxed by a learned potential and then loosely by DFT, which in a few left the potential's cell as it was.", "In our tests the cohesive energies of 22 transition metals missed by 0.4 eV per atom on average, and a compound carries its elements' errors in proportion.", "The states at the Fermi level are averaged over about 0.1 eV.", "A label such as Sr1 counts that element's sites, in the structure's order.", "The formation energy is relative to fcc Sr (ferromagnetic in r²SCAN, unlike the real metal; the moments lower that metal by about 8 meV per Sr atom), fcc Pd (ferromagnetic in r²SCAN, unlike the real metal; the moments lower that metal by about 10 meV per Pd atom) and tetragonal In.", "Our list of phases has no other structure of this formula, so none was compared."], "values": {"formation_energy_eV_per_atom": -0.598, "energy_above_hull_meV_per_atom": 43, "cohesive_energy_eV_per_atom": 3.23, "band_gap_eV": 0.0, "states_at_fermi_level_per_eV_per_atom": 0.32, "unenhanced_sommerfeld_coefficient_mJ_per_K2_per_mol_of_atoms": 0.76, "density_g_per_cm3": 7.07, "volume_Å3_per_atom": 25.18, "magnetic_order": "none", "dimensions_of_bonding": 3, "is_polar": false, "nearest_neighbours_Å": {"Pd–In": 2.74, "Sr–Pd": 3.24, "Sr–In": 3.4}, "neighbours": {"Sr1": "12 In (4 at 3.52 and 8 at 3.68 Å) and 4 Pd at 3.71 Å", "Sr2": "4 Pd (2 at 3.24 and 2 at 3.47 Å) and 8 In (4 at 3.40 and 4 at 3.54 Å)", "Pd1": "4 In at 2.81 Å and 4 Sr at 3.24 Å", "Pd2": "6 In (2 at 2.74 and 4 at 2.82 Å), 4 Sr (2 at 3.47 and 2 at 3.71 Å) and 2 Pd at 3.55 Å", "In1": "3 Pd (1 at 2.81 and 2 at 2.82 Å), 4 In (1 at 2.99, 2 at 3.00 and 1 at 3.07 Å) and 3 Sr (2 at 3.40 and 1 at 3.52 Å)", "In2": "1 Pd at 2.74 Å, 4 In (1 at 2.99, 2 at 3.00 and 1 at 3.03 Å) and 4 Sr (2 at 3.54 and 2 at 3.68 Å)"}, "lowest_mixture_of_other_formulas": [{"formula": "SrPdIn2", "space_group": "Cmcm", "share_of_atoms": 0.476, "formation_energy_eV_per_atom": -0.697, "structure_is_from": "the Materials Project"}, {"formula": "SrIn2", "space_group": "P6_3/mmc", "share_of_atoms": 0.286, "formation_energy_eV_per_atom": -0.621, "structure_is_from": "the Materials Project"}, {"formula": "Pd2In3", "space_group": "P-3m1", "share_of_atoms": 0.238, "formation_energy_eV_per_atom": -0.556, "structure_is_from": "the Materials Project"}], "energy_above_that_mixture_meV_per_atom": 43}, "structure": {"cell": {"a": 4.703, "b": 11.047, "c": 13.568}, "sites": [["Sr", "2a", 0, 0, 0], ["Sr", "4i", 0, 0, 0.3358], ["Pd", "2d", 0.5, 0, 0.5], ["Pd", "4h", 0, 0.2407, 0.5], ["In", "8l", 0, 0.2866, 0.1132], ["In", "8l", 0, 0.3628, 0.3243]], "relaxed_in": "r²SCAN", "before_relaxation": {"source": "a calculated one from the Alexandria database", "space_group": "Immm", "cell": {"a": 4.732, "b": 11.112, "c": 13.727}, "sites": [["Sr", "2a", 0, 0, 0], ["Sr", "4i", 0, 0, 0.3367], ["Pd", "2d", 0.5, 0, 0.5], ["Pd", "4h", 0, 0.2436, 0.5], ["In", "8l", 0, 0.287, 0.1129], ["In", "8l", 0, 0.3635, 0.3235]]}}, "notes_on_the_results": {"notes": ["No moments survive from a start with parallel spins."]}, "run_times": {"relaxation_and_ground_state": ["The learned potential PET-MAD, first guess at the structure, which DFT may not use (14 atoms): 11 s on 4 vCPUs (Intel Xeon).", "r²SCAN single point, 2 runs (14 atoms): 11 s (96 k-points, light settings) and 16 s (45 k-points, spin-polarised) on 4 vCPUs (AMD EPYC).", "r²SCAN single point, 2 runs (14 atoms): 9 s (96 k-points, spin-polarised, light settings) and 17 s (288 k-points) on 16 vCPUs (Intel Xeon).", "r²SCAN relaxation, 2 runs (14 atoms): 30 s (288 k-points, 4 steps) and 34 s (135 k-points, 5 steps) on 16 vCPUs (Intel Xeon).", "r²SCAN single point with band energies (14 atoms, 135 k-points, bands at 114 k-points): 31 s on 16 vCPUs (Intel Xeon).", "Together these used 35 vCPU-minutes."]}}